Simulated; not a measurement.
{"formula": "Sr2Sc3Bi4", "space_group": "P2_1/c", "property": "relaxed structure and formation energy", "method": {"name": "r²SCAN+rVV10", "program": "dft", "known_error": "On compounds with a large volume per atom in our tests, it missed measured formation enthalpies by 0.06 eV per atom and volumes by 1.7% on average. Its competing phases and elements may have used any of our builds. Put on one zero, their energies agreed within 0.13 meV per atom in nine of ten, but about one magnetic run in fifty ended in another state."}, "notes": ["A learned potential took the relaxation's first steps, and DFT finished it. No distortion of lower symmetry was looked for, except any that an order of spins or orbitals brings, so the crystal may be unstable against one.", "The values with spin–orbit coupling rest on a further run, with no atom moved and the spins started along c. All the others leave it out. In our tests on four compounds of Pb, formation energies lay 0.12 eV per atom below measured enthalpies on average without the coupling, and 0.03 below with it.", "The hull is built from a list of measured and predicted phases of these elements, in the same method. Most of those were relaxed by a learned potential and then loosely by DFT, which in a few left the potential's cell as it was.", "In our tests the cohesive energies of 22 transition metals missed by 0.4 eV per atom on average, and a compound carries its elements' errors in proportion.", "Without spin–orbit coupling, which lowers free atoms of Tl, Pb, Bi and Po, the cohesive energy is too high.", "The states at the Fermi level are averaged over about 0.1 eV.", "A label such as Sc1 counts that element's sites, in the structure's order.", "Our list of phases has no other structure of this formula, so none was compared."], "caution": "Some of these results are doubtful; see the notes after them.", "values": {"formation_energy_eV_per_atom": -0.942, "energy_above_hull_meV_per_atom": 0, "cohesive_energy_eV_per_atom": 3.91, "band_gap_eV": 0.0, "states_at_fermi_level_per_eV_per_atom": 0.45, "unenhanced_sommerfeld_coefficient_mJ_per_K2_per_mol_of_atoms": 1.06, "density_g_per_cm3": 7.31, "volume_Å3_per_atom": 28.94, "magnetic_order": "ferromagnetic", "kind_of_order_is_decided_in_this_method": true, "net_moment_μB_per_formula_unit": 1.0, "formation_energy_with_spin_orbit_eV_per_atom": -0.917, "band_gap_with_spin_orbit_eV": 0.0, "states_at_fermi_level_with_spin_orbit_per_eV_per_atom": 0.47, "dimensions_of_bonding": 3, "is_polar": false, "nearest_neighbours_Å": {"Sc–Bi": 2.97, "Sr–Bi": 3.2}, "neighbours": {"Sr": "7 Bi at 3.20 to 3.62 Å, 4 Sc at 3.80 to 3.91 Å and 1 Sr at 4.08 Å", "Sc1": "6 Bi (2 at 3.07, 2 at 3.12 and 2 at 3.19 Å), 4 Sc (2 at 3.63 and 2 at 3.71 Å) and 4 Sr (2 at 3.85 and 2 at 3.91 Å)", "Sc2": "6 Bi at 2.97 to 3.18 Å, 2 Sc at 3.63 and 3.71 Å and 2 Sr at 3.80 and 3.82 Å", "Bi1": "5 Sc at 2.97 to 3.19 Å, 3 Sr (1 at 3.20, 1 at 3.58 and 1 at 3.62 Å) and 1 Bi at 3.51 Å", "Bi2": "4 Sc (1 at 3.04, 1 at 3.07 and 2 at 3.18 Å) and 4 Sr at 3.32 to 3.61 Å"}, "lowest_mixture_of_other_formulas": [{"formula": "ScBi", "space_group": "P6_3/mmc", "share_of_atoms": 0.481, "formation_energy_eV_per_atom": -0.864, "structure_is_from": "our own calculations"}, {"formula": "Sr3Bi2", "space_group": "R-3", "share_of_atoms": 0.37, "formation_energy_eV_per_atom": -1.116, "structure_is_by_analogy": true}, {"formula": "Sc5Bi3", "space_group": "Pnma", "share_of_atoms": 0.148, "formation_energy_eV_per_atom": -0.734, "structure_is_from": "the Materials Project"}], "energy_above_that_mixture_meV_per_atom": -4}, "structure": {"cell": {"a": 8.29, "b": 8.241, "c": 8.309, "beta": 113.39}, "sites": [["Sr", "4e", 0.3147, 0.1769, 0.453], ["Sc", "2a", 0, 0, 0], ["Sc", "4e", 0.2455, 0.6435, 0.2514], ["Bi", "4e", 0.0079, 0.6522, 0.8555], ["Bi", "4e", 0.3997, 0.5551, 0.6567]], "relaxed_in": "r²SCAN+rVV10", "before_relaxation": {"source": "a guess, made by putting other elements into another crystal's structure, and relaxing or resizing it with learned potentials", "space_group": "P2_1/c", "cell": {"a": 8.341, "b": 8.307, "c": 8.335, "beta": 113.64}, "sites": [["Sr", "4e", 0.3155, 0.1772, 0.4506], ["Sc", "2a", 0, 0, 0], ["Sc", "4e", 0.2485, 0.6341, 0.2526], ["Bi", "4e", 0.0115, 0.6549, 0.8551], ["Bi", "4e", 0.3992, 0.5592, 0.6571]]}}, "notes_on_the_results": {"notes": ["The formation energy is relative to fcc Sr (ferromagnetic in r²SCAN+rVV10, unlike the real metal; the moments lower that metal by about 8 meV per Sr atom), hcp Sc (ferromagnetic in r²SCAN+rVV10, unlike the real metal; the moments lower that metal by about 40 meV per Sc atom) and rhombohedral Bi.", "The relaxed crystal is itself among the listed phases, one built by analogy with a form of Sr₂Ca₃Bi₄.", "DFT often gives a metal weak moments that the real one lacks, so this one's may not be real."]}, "run_times": {"relaxation_and_ground_state": ["The learned potential PET-MAD, first guess at the structure, which DFT may not use (18 atoms): 13 s on 4 vCPUs (AMD EPYC).", "r²SCAN+rVV10 single point, 14 runs: from 10 s (18 atoms, 72 k-points, light settings) to 2.5 min (18 atoms, 72 k-points, spin-polarised, light settings) on 16 vCPUs, summing to 13 min.", "r²SCAN+rVV10 relaxation (18 atoms, 72 k-points, spin-polarised, 6 steps): 54 s on 16 vCPUs (Intel Xeon).", "r²SCAN+rVV10 single point with band energies, 2 runs (18 atoms, 180 k-points, spin-polarised): 53 s (bands at 20 k-points) and 2.9 min (bands at 149 k-points) on 16 vCPUs (Intel Xeon).", "r²SCAN+rVV10 single point with density of states (18 atoms, 40 k-points, 320-point k-mesh for the density of states, spin-polarised): 69 s on 16 vCPUs (Intel Xeon).", "r²SCAN+rVV10+SOC single point with density of states (18 atoms, 40 k-points, 320-point k-mesh for the density of states): 3.4 min on 16 vCPUs (Intel Xeon).", "Together these used 5.9 vCPU-hours."]}}